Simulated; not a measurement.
{"formula": "LaAg2SbSe4", "space_group": "Imma", "property": "effective masses", "method": {"name": "r²SCAN+rVV10 without spin–orbit coupling or phonons, as the bare bands' conductivity masses, averaged over each edge's carriers at 300 K", "program": "The DFT code and BoltzTraP2 26.3.1"}, "notes": ["A carrier's mass is the harmonic mean over directions.", "The distance to the next band is the least at one k-point, among the states within 0.1 eV of the edge.", "Spin–orbit coupling on its heavy atoms can change the masses markedly.", "Coordinates of k are in the reciprocal axes of the conventional cell.", "The remaining notes are on the crystal's structure and ground state.", "r²SCAN+rVV10 puts Cu's and Ag's filled d levels too high, so such a compound's gap is typically 0.6 to 1.1 eV too narrow, and can close."], "caution": "Some of these results are doubtful; see the notes after them.", "values": {"electron_mass_mₑ": 0.23, "electron_masses_by_direction_mₑ": {"along b": 0.21, "along c": 0.24, "along a": 0.26}, "electron_density_of_states_mass_mₑ": 0.6, "effective_density_of_conduction_states_at_300_K_per_cm3": 1.2e+19, "conduction_bottom_at": "near k = (0.46, 0.01, 0.44)", "distance_to_the_next_conduction_band_eV": 0.0, "hole_mass_mₑ": 0.33, "hole_masses_by_direction_mₑ": {"along c": 0.25, "along a": 0.35, "along b": 0.43}, "hole_density_of_states_mass_mₑ": 0.89, "effective_density_of_valence_states_at_300_K_per_cm3": 2.1e+19, "valence_top_at": "zone-boundary point k = (0, 0, 1)", "distance_to_the_next_valence_band_eV": 0.0}, "structure": {"cell": {"a": 8.038, "b": 8.46, "c": 11.693}, "sites": [["Ag", "4a", 0, 0, 0], ["Ag", "4c", 0.25, 0.25, 0.25], ["La", "4b", 0, 0, 0.5], ["Sb", "4d", 0.25, 0.25, 0.75], ["Se", "8h", 0, 0.001, 0.7564], ["Se", "8i", 0.2398, 0.25, 0.9978]], "relaxed_in": "r²SCAN+rVV10", "starting_structure": "a calculated one from the Alexandria database"}, "ground_state": {"method": "r²SCAN+rVV10", "program": "dft", "energy_above_hull_meV_per_atom": 75, "magnetic_order": "none"}, "notes_on_the_results": {"notes": ["The gap of these bands, 0.36 eV, is well under HSE06's with spin–orbit coupling, 0.61, so a light band's mass is probably too light."], "on_the_method": {"known_error": "These bands' gap is far from HSE06's, which our tests don't cover, and a light band's mass can then be off by a factor of two or more."}}, "run_times": {"this_property": ["r²SCAN+rVV10 single point with band energies, 6 runs (16 atoms, 72 k-points): from 12 s (bands at 27 k-points) to 96 s (bands at 258 k-points) on 16 vCPUs, summing to 7.2 min.", "r²SCAN+rVV10 single point with band energies (16 atoms, 72 k-points, bands at 1 k-point): 24 s on 4 vCPUs (Intel Xeon).", "BoltzTraP2, band interpolation and Boltzmann transport (16 atoms, 4 bands, 677 irreducible k-points): 11 s on 4 vCPUs (AMD EPYC).", "Together these used 1.9 vCPU-hours."]}}